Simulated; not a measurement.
{"formula": "SrC2O2N2", "space_group": "R3c", "property": "spontaneous polarisation and its reversal", "method": {"name": "r²SCAN, by the Berry phase along a path from a relaxed non-polar structure, at 0 K", "program": "The DFT code, with our own scripts for that structure, the path, the branch and the barrier", "known_error": "In our tests on 22 ferroelectric phases, the polarisation at 0 K was typically 28% from the one measured at finite temperature and usually too high, by half or more in all five with barriers under 5 meV per atom. At worst it was 6.6 times the measured one in SrBi₂Ta₂O₉ and 3.5 times in Sn₂P₂S₆, or 1.9 and 2.3 times other published values, which we took up only after seeing those misses. No measurement tests the barrier or the field."}, "notes": ["The polarisation is the change from the reference, a non-polar structure halfway to the reversed crystal, on the one branch that the Berry phase follows over 7 points of a path from there to the crystal, which are interpolated and not relaxed. It is the charge that this route carries, and one that moves other atoms, or turns whole molecules, can give another size or the opposite sign.", "The reference was relaxed with its symmetry held, and is given with its own axes, origin and order of sites.", "The ideal field comes from the path's steepest slope of the energy against the polarisation, with the whole crystal turning over at once. Real crystals switch at far lower fields, by moving the walls between domains, if they don't break down first.", "The remaining notes are on the crystal's structure and ground state.", "The gap in r²SCAN is typically 20 to 30% too narrow, by our tests."], "caution": "Some of these results are doubtful; see the notes after them.", "values": {"spontaneous_polarisation_μC_per_cm2": 5.2, "switching_barrier_upper_bound_meV_per_atom": 26.3, "polar_well_depth_upper_bound_meV_per_atom": 16.4, "ideal_switching_field_upper_bound_MV_per_cm": 244, "its_components_along_the_axes_μC_per_cm2": {"c": -5.2}, "quanta_between_branches_μC_per_cm2": {"c": 39.1}, "shifts_along_the_polarisation_Å": {"Sr": 0.14, "C1": 0.09, "C2": -0.1, "O1": 0.17, "O2": -0.17, "N1": 0.05, "N2": -0.07}, "reference_band_gap_eV": 4.93, "reference_energy_above_the_crystal_meV_per_atom": 16.4, "reference_structure": {"space_group": "R-3c", "cell": {"a": 11.86, "c": 12.748}, "sites": [["Sr", "18e", 0.3437, 0, 0.25], ["C", "36f", 0.0308, 0.124, 0.3875], ["O", "36f", 0.0621, 0.2438, 0.3991], ["N", "36f", 0.0322, 0.1283, 0.6163]]}}, "structure": {"cell": {"a": 11.914, "c": 12.56}, "sites": [["Sr", "18b", 0.0049, 0.3573, 0], ["C", "18b", 0.1204, 0.022, 0.1416], ["C", "18b", 0.1263, 0.0423, 0.8811], ["O", "18b", 0.141, 0.4278, 0.8132], ["O", "18b", 0.1704, 0.4175, 0.5421], ["N", "18b", 0.023, 0.1247, 0.6405], ["N", "18b", 0.0442, 0.1306, 0.3827]], "relaxed_in": "r²SCAN", "starting_structure": "a measured one from the Crystallography Open Database"}, "ground_state": {"method": "r²SCAN", "program": "dft", "energy_above_hull_meV_per_atom": 0, "magnetic_order": "none"}, "notes_on_the_results": {"notes": ["The shifts of the crystal's sites run from the reference to the crystal, and are measured from the mean of the O atoms. The largest shift in any direction is 1.13 Å, of O.", "The path has a hump, 50% of the way from the crystal to the reference. It may be far smaller or absent on a better path, and another route could be easier. Without the hump, the barrier would be the reference's own height.", "The path has a gap at every point that was calculated.", "The search went on to far references, which take a large shear, or a shift of over 1.2 Å for some atom or 0.56 Å as a root mean square, but any that DFT was given couldn't be relaxed, or changed too far as it relaxed."]}, "run_times": {"this_property": ["r²SCAN relaxation, 2 runs (42 atoms): 11 s (16 k-points, 2 steps) and 13 s (3×3×3 k-mesh, 9 steps) on 16 vCPUs (AMD EPYC).", "r²SCAN single point, 2 runs (42 atoms): 10 s (108 k-points) and 16 s (4×4×4 k-mesh) on 16 vCPUs (AMD EPYC).", "r²SCAN single point with band energies, 2 runs (42 atoms, 3×3×3 k-mesh): 16 s (bands at 37 k-points) and 16 s (bands at 33 k-points) on 16 vCPUs (AMD EPYC).", "r²SCAN single point with Berry-phase polarisation, 7 runs (42 atoms, 3×3×3 k-mesh): 56 s to 2.6 min each on 4 vCPUs (AMD EPYC), summing to 13 min.", "r²SCAN relaxation, unconverged (42 atoms, 24 k-points, 30 steps): 81 s on 16 vCPUs (AMD EPYC).", "Together these used 97 vCPU-minutes."]}}